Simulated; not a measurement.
{"formula": "LaPd6Bi", "space_group": "P4/mmm", "property": "surface energy and work function", "of": {"face": "(1 0 0)", "terminations": ["LaPd2Bi, with 4 Pd at 2.08 Å beneath it as cut", "4 Pd, with LaPd2Bi at 2.09 Å beneath it as cut"]}, "method": {"name": "r²SCAN on a slab", "program": "dft", "known_error": "In our r²SCAN tests, work functions were 0.2 eV too low on average and up to 0.7 (37 faces of 16 crystals), and five elements' mean surface energies within 21% of measurement; compounds' are untested."}, "notes": ["The surface stress is rough: in our test on one face of a metal, it went from 0.8 to 1.9 N/m with the mesh and the thickness.", "The slab's two sides differ, so its energy and stress are their means, and any pair of numbers is in the order of the terminations.", "The slab is bare and stoichiometric. A learned potential (PET-OMat) chose its cut and starting positions, from which r²SCAN relaxed it, with its middle held. A reconstruction may have been missed, and no other thickness was tried.", "The values leave out spin–orbit coupling."], "values": {"mean_surface_energy_J_per_m2": 1.2, "work_function_eV": [3.53, 4.71], "mean_tensile_surface_stress_averaged_over_directions_N_per_m": 1.7, "outer_atoms_move_out_from_slab_middle_A": [{"La": 0.14, "Pd": -0.25, "Bi": 0.16}, {"Pd": -0.11}]}, "structure": {"cell": {"a": 4.169, "c": 8.236}, "sites": [["La", "1a", 0, 0, 0], ["Pd", "1c", 0.5, 0.5, 0], ["Pd", "1d", 0.5, 0.5, 0.5], ["Pd", "4i", 0, 0.5, 0.2574], ["Bi", "1b", 0, 0, 0.5]], "relaxed_in": "r²SCAN", "starting_structure": "a calculated one from the Alexandria database", "slab": {"atoms": 24, "thickness_A": 12.5, "surface_cell": {"a": 4.17, "b": 8.24, "gamma": 90.0}}}, "ground_state": {"method": "r²SCAN", "program": "dft", "energy_above_hull_meV_per_atom": 38, "magnetic_order": "none"}, "notes_on_the_results": {"notes": ["The cut breaks 23.3 Pd–Pd (2.89 to 2.97 Å), 11.6 La–Pd (2.95 to 2.97 Å) and 11.6 Pd–Bi (2.89 to 2.95 Å) bonds per nm², for the two new faces together."]}, "run_times": {"this_property": ["The learned potential PET-OMat, first guess at the structure, which DFT may not use (8 atoms): 9 s on 4 vCPUs (AMD EPYC).", "The learned potential PET-OMat, screening and relaxations of candidate slabs, 3 runs (at most 112 atoms): from 30 s (1 face) to 3.5 min (13 faces) on 16 vCPUs, summing to 4.5 min.", "r²SCAN relaxation in a fixed cell, 4 runs (cell with vacuum): from 23 s (16 atoms, 81 k-points, 5 steps) to 52 s (40 atoms, 28 k-points, 5 steps) on 16 vCPUs, summing to 2.3 min.", "r²SCAN single point, 4 runs: from 26 s (16 atoms, 800 k-points) to 1.7 min (40 atoms, 60 k-points, cell with vacuum) on 16 vCPUs, summing to 3.7 min.", "r²SCAN single point, 4 runs: from 14 s (8 atoms, 1,352 k-points) to 73 s (8 atoms, 1,680 k-points) on 4 vCPUs (AMD EPYC), summing to 2.4 min.", "Together these used 3.0 vCPU-hours.", "These runs were for 4 cuts of its faces together."]}}